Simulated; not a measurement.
{"formula": "Bi2Te3", "space_group": "R-3m", "property": "the electronic and static permittivities, Born charges and optical vibrations at Γ", "method": {"name": "the dielectric response, starting from the crystal as relaxed in LDA", "program": "our DFT code", "as_run": ["Our DFT code calculated the response to a field and the vibrations at Γ by perturbation theory in LDA, for the relaxed crystal. The k-mesh may be coarse for the vibrations. It wasn't refined further, since a small error in their forces would change the static permittivity by under 4%."], "in_general": "Perturbation theory gives the electronic permittivity and, except in most magnets, the Born charges. Where it can't take the ground state's functional, another stands in. Harmonic vibrations give the ions' part. Against measurements, r²SCAN's electronic permittivity was typically 5% off (HSE06's 2%), at worst 31% high or 66% low, and the top frequency 3%. Across 120 crystals, r²SCAN's static permittivity was typically 4% off below 20, and 21% above. Our DFT code gives the electrons' response and force constants. A repeat uses VASP. Our own scripts take slopes where runs give only forces or Berry phases, impose symmetry and sum rules, find the modes, and apply Gonze and Lee's formulas."}, "notes": ["Our DFT code calculated the response to a field and the vibrations at Γ by perturbation theory in LDA, for the relaxed crystal. The k-mesh may be coarse for the vibrations. It wasn't refined further, since a small error in their forces would change the static permittivity by under 4%."], "caution": "Some of these results are doubtful; see the notes after them.", "values": {"electronic_permittivity": null, "static_permittivity": null, "refractive_index": null, "birefringence": null, "lowest_optical_vibration_at_Γ_in_cm⁻¹": null, "highest_vibration_at_Γ_without_the_longitudinal_shift_in_cm⁻¹": null, "highest_vibration_at_Γ_with_the_longitudinal_shift_in_cm⁻¹": null}, "structure": {"cell": {"a": 4.349, "c": 29.971}, "sites": [["Bi", "6c", 0, 0, 0.4001], ["Te", "3a", 0, 0, 0], ["Te", "6c", 0, 0, 0.2093]], "relaxed_in": "LDA", "starting_structure": "a measured one from the Crystallography Open Database"}, "notes_on_the_results": {"notes": ["This tool's values are printed only as calculated, and are too unsure to count as results. In LDA the least direct gap is only 0.16 eV, which is under the limit that we set for relying on the response to a field.", "Electronic permittivity ε∞, with the ions held: 48.31 in the plane of a and b and 38.31 along c, with a mean of 44.98. Well below the gap and above the vibrations, the mean gives a refractive index of 6.707, and the birefringence is 0.761, with the lower index for a field along c. In LDA, whose gaps are usually too narrow, the least direct gap is only 0.16 eV, and spin–orbit coupling is left out, so the index and the figures that follow from it may be far off.", "Born charges in e, as means over directions: Bi +6.95 (principal values +4.55, +8.14 and +8.14), Te1 −6.71, Te2 −3.59 (principal values −4.70, −4.70 and −1.38).", "Static permittivity, with the ions free and the cell held: 131 in the plane of a and b and 51.4 along c, with a mean of 104. Of the 59.4 that the ions add to the mean, 54.3 comes from the vibration at 70 cm⁻¹ (kinetic energy 57% Te and 43% Bi). The polar vibrations' mean frequency, weighted by what each adds and taken over inverse squares, is 71 cm⁻¹.", "Optical vibrations at Γ, without the longitudinal shift, in cm⁻¹: 41 (×2), 64, 70* (×2), 101* (×2), 105*, 111 (×2), 130*, 141. Those marked * are infrared-active. The lowest one's kinetic energy is 72% Bi and 28% Te, and the highest one's 54% Te and 46% Bi. With the field that a long polar wave brings, the polar vibrations reach 138 cm⁻¹ at most, so the highest frequency is still the 141 of one that isn't polar."], "on_the_method": {"caveats": ["This tool's values are printed only as calculated, and are too unsure to count as results.", "In LDA, whose gaps are usually too narrow, the least direct gap is only 0.16 eV, and spin–orbit coupling is left out, so the index and the figures that follow from it may be far off."]}}, "run_times": {"this_calculation": ["Our DFT code, LDA DFPT Γ-point phonons, permittivity and Born charges with their ground state (5 atoms, 338 k-points, 12,544-point non-uniform k-mesh for the field's response in a reduced basis): 47 min on 32 vCPUs (AMD EPYC).", "Our DFT code, LDA DFPT permittivity and Born charges with their ground state (5 atoms, 968 k-points, 8,064-point k-mesh for the field's response in a reduced basis): 12 min on 32 vCPUs (AMD EPYC).", "Together these used 31 vCPU-hours."]}}